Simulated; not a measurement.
{"formula": "ScMn6Ge6", "space_group": "P6/mmm", "property": "magnetocrystalline anisotropy and orbital moments", "method": {"name": "r²SCAN with spin–orbit coupling, in the projected form, by second variation, summed by tetrahedra, without the spins' canting", "program": "dft", "known_error": "On 20 ferromagnetic metals in our tests, given their measured structures and orders, it had the measured easy direction for 16 and the anisotropy constant within a factor of two for 10, but another order can reverse its sign. r²SCAN has no unique form for spins that can tilt. On 60 random magnets with small cells, in the DFT code but with smearing, older PAW data and coarser k-meshes, the spin–orbit part in its multicollinear form, which we trust less, differed from the projected form's by a median of 21%, and had the other sign for 6."}, "notes": ["The anisotropy is for 0 K, and includes the dipolar energy. We haven't tested the orbital moments against measurements.", "An element's sites are numbered as they come in the structure.", "The remaining notes are on the crystal's structure and ground state.", "r²SCAN can give a metal moments that are too large, or that the real one lacks, and can choose the wrong order."], "structure": {"cell": {"a": 5.125, "c": 8.086}, "sites": [["Sc", "1a", 0, 0, 0], ["Mn", "6i", 0.5, 0, 0.2502], ["Ge", "2c", "1/3", "2/3", 0], ["Ge", "2d", "1/3", "2/3", 0.5], ["Ge", "2e", 0, 0, 0.3388]], "relaxed_in": "r²SCAN", "starting_structure": "a measured one from the Crystallography Open Database"}, "values": {"anisotropy_constant_MJ_per_m3": 0.072, "anisotropy_energy_meV_per_magnetic_atom": 0.014, "easy_axis": "c", "direction_is_clear_of_the_k_point_error": true, "orbital_moments_μB": {"spins along c": {"Mn": 0.022}, "spins along a": {"Mn": 0.017}}}, "ground_state": {"method": "r²SCAN", "program": "dft", "energy_above_hull_meV_per_atom": 3, "magnetic_order": "antiferromagnetic"}, "notes_on_the_results": {"notes": ["In the calculated order, spins are parallel out to 2.56 Å, and opposed in half of the Mn–Mn pairs at 4.04 Å and in none at 4.44 Å. The real crystal's pattern can be another.", "Spin–orbit coupling is added to the collinear state by second variation. In r²SCAN the spin moments within atomic spheres are Mn ±2.42, Ge2 ±0.14, Ge3 ±0.15 μB.", "The easy axis is c. Spins at right angles to it, along a, cost 0.0137 meV per magnetic atom more, so K = 0.072 MJ/m³, to within about 0.004 from the k-points and how they are summed.", "In meV per magnetic atom, the energy along a less that along c is made of +0.114 from spin–orbit coupling in second variation with smearing, +0.001 from removing the smearing and −0.102 from the dipolar fields between the atoms (without a sample's shape). Half the change in each element's spin–orbit energy is Sc −0.003, Mn +0.154, Ge −0.039. That splits what two elements cause together equally between them, and would add up to the first part if second order were exact.", "Orbital moments are means over a site's atoms, projected on orthogonalised (Löwdin) atomic orbitals, in second variation, and positive where parallel to the atom's spin.", "The dipolar part is summed over the spin density of the run without spin–orbit coupling. It leaves out each atom's field on itself, taking an atom to be all the points that lie nearest to it. With touching spheres as the atoms, it would be −0.101 meV per magnetic atom, in place of −0.102.", "In its projected form, r²SCAN sees the spin density only along the direction that is being tested, so a tilt of the spins away from that direction has no exchange field. Symmetry lets the spins cant when they lie along some of these directions. The projected form leaves out the energy of that canting, which can exceed the whole anisotropy, and reverse its sign.", "The finest k-mesh has 1,536 points. The directions' energies are summed on it by tetrahedra, which have no smearing but converge more slowly with the k-mesh. The density, the spin and orbital moments and the elements' shares have a Gaussian smearing of 0.1 eV. The PAW data and the cutoff, of 528 eV, are the defaults of the DFT code."]}, "run_times": {"this_property": ["r²SCAN single point (26 atoms, 192 k-points, spin-polarised): 34 s on 8 vCPUs (Intel Xeon).", "NumPy and SciPy, dipolar sum over the spin density: 14 s on 8 vCPUs (Intel Xeon).", "r²SCAN single point with force-theorem magnetic anisotropy, continued from the converged state (26 atoms, 192 k-points, 1,536-point k-mesh for the non-self-consistent bands, spin-polarised): 5.0 min on 8 vCPUs (Intel Xeon).", "Together these used 46 vCPU-minutes."]}}